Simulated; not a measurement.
{"formula": "Rb2AuI", "space_group": "R-3m", "property": "band gap", "method": {"name": "HSE06, without phonons or spin–orbit coupling, but for the values that name the coupling", "program": "dft", "known_error": "In our tests on 150 semiconductors to which it gave 1 to 4 eV, HSE06 missed the measured gap by 0.3 eV on average, and was up to about 1 eV too narrow in ionic ones."}, "notes": ["HSE06's band edges were sought on its k-mesh, at points where the ground state's bands lie at or near their edges, and where its own levels pointed to a narrower gap. So a place that symmetry doesn't fix is usually taken from those bands, and is only rough.", "The change that spin–orbit coupling makes to the gap is from HSE06 made self-consistent with it.", "Coordinates of k are in the reciprocal axes of the conventional cell."], "structure": {"cell": {"a": 5.006, "c": 24.561}, "sites": [["Rb", "6c", 0, 0, 0.2551], ["Au", "3a", 0, 0, 0], ["I", "3b", 0, 0, 0.5]], "relaxed_in": "r²SCAN+rVV10", "starting_structure": "a calculated one from the Alexandria database"}, "values": {"band_gap_eV": 3.5, "gap_type": "indirect", "valence_top_at": "near k = (0.35, 0.31, 0.5)", "conduction_bottom_at": "zone-boundary point k = (0.5, 0, 0.5)", "least_direct_gap_eV": 3.54, "least_direct_gap_at": "zone-boundary point k = (0.5, 0, 0.5)", "band_gap_with_spin_orbit_eV": 3.46, "least_direct_gap_with_spin_orbit_eV": 3.49}, "ground_state": {"method": "r²SCAN+rVV10", "program": "dft", "energy_above_hull_meV_per_atom": 63, "band_gap_eV": 3.27, "band_gap_with_spin_orbit_eV": 3.15, "magnetic_order": "none"}, "run_times": {"this_property": ["HSE06 single point with band energies, 2 runs (4 atoms): 9 s (25 k-points, bands at 3 k-points) and 13 s (32 k-points, bands at 1 k-point) on 16 vCPUs (Intel Xeon).", "HSE06+SOC single point with band energies (4 atoms, 25 k-points, bands at 3 k-points): 63 s on 16 vCPUs (Intel Xeon).", "Together these used 23 vCPU-minutes."]}}